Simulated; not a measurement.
{"formula": "KMoOCl4", "space_group": "P2_1/c", "property": "electric field gradients and quadrupole couplings", "method": {"name": "r²SCAN+U+rVV10 (U = 2.7 eV on Mo)", "program": "dft", "known_error": "In our tests on 74 crystals, none a known magnet or with a U, 83 quadrupole couplings lay typically 10% from the measured ones, but small ones can be far off, and in four salts with nearly degenerate d orbitals Fe's Mössbauer splittings were mostly 1.6 to 3 times too large."}, "notes": ["The gradients are for atoms at rest. Vzz is the tensor's principal value of largest size. A coupling is the size of eQVzz/h, for the isotope's tabulated quadrupole moment Q (Stone, IAEA, INDC(NDS)-0833, 2021). A site's number counts its element's sites in the structure's order.", "The gradients are those of the magnetic state, whose order, uneven filling of the orbitals or slight distortion can give a site a gradient or an asymmetry that the structure's symmetry forbids. Where it makes a site's atoms differ, the largest is given. An NQR line leaves out the hyperfine field of that order, which would split it.", "The remaining notes are on the crystal's structure and ground state.", "r²SCAN+U+rVV10 can choose the wrong magnetic order, or give one to a crystal that really has none.", "A U can give moments to a compound with one d electron that really has none, as it does the metal SrVO₃, and VO₂, whose ions really pair."], "caution": "The crystal's structure or ground state is in some doubt; see the notes after the results.", "values": {"sites": {"K1": {"Vzz_1e21_V_per_m2": 0.76, "asymmetry": 0.35, "isotope": "39K", "quadrupole_coupling_size_MHz": 1.11, "highest_NQR_line_MHz": 0.568}, "K2": {"Vzz_1e21_V_per_m2": -0.68, "asymmetry": 0.79, "isotope": "39K", "quadrupole_coupling_size_MHz": 0.989, "highest_NQR_line_MHz": 0.544}, "Mo1": {"Vzz_1e21_V_per_m2": 15.2, "asymmetry": 0.27, "isotope": "95Mo", "quadrupole_coupling_size_MHz": 8.08, "highest_NQR_line_MHz": 2.39}, "Mo2": {"Vzz_1e21_V_per_m2": 16.0, "asymmetry": 0.17, "isotope": "95Mo", "quadrupole_coupling_size_MHz": 8.49, "highest_NQR_line_MHz": 2.53}, "O1": {"Vzz_1e21_V_per_m2": -2.35, "asymmetry": 0.53, "isotope": "17O", "quadrupole_coupling_size_MHz": 1.45, "highest_NQR_line_MHz": 0.415}, "O2": {"Vzz_1e21_V_per_m2": -2.13, "asymmetry": 0.29, "isotope": "17O", "quadrupole_coupling_size_MHz": 1.32, "highest_NQR_line_MHz": 0.389}, "Cl1": {"Vzz_1e21_V_per_m2": 14.6, "asymmetry": 0.32, "Vzz_axis": "towards a neighbouring Mo", "isotope": "35Cl", "quadrupole_coupling_size_MHz": 28.9, "highest_NQR_line_MHz": 14.7}, "Cl2": {"Vzz_1e21_V_per_m2": 14.1, "asymmetry": 0.45, "Vzz_axis": "towards a neighbouring Mo", "isotope": "35Cl", "quadrupole_coupling_size_MHz": 27.8, "highest_NQR_line_MHz": 14.3}, "Cl3": {"Vzz_1e21_V_per_m2": 14.1, "asymmetry": 0.15, "Vzz_axis": "towards a neighbouring Mo", "isotope": "35Cl", "quadrupole_coupling_size_MHz": 27.9, "highest_NQR_line_MHz": 14.0}, "Cl4": {"Vzz_1e21_V_per_m2": 14.5, "asymmetry": 0.24, "Vzz_axis": "towards a neighbouring Mo", "isotope": "35Cl", "quadrupole_coupling_size_MHz": 28.7, "highest_NQR_line_MHz": 14.5}, "Cl5": {"Vzz_1e21_V_per_m2": 13.7, "asymmetry": 0.49, "Vzz_axis": "towards a neighbouring Mo", "isotope": "35Cl", "quadrupole_coupling_size_MHz": 27.0, "highest_NQR_line_MHz": 14.1}, "Cl6": {"Vzz_1e21_V_per_m2": 14.4, "asymmetry": 0.13, "Vzz_axis": "towards a neighbouring Mo", "isotope": "35Cl", "quadrupole_coupling_size_MHz": 28.5, "highest_NQR_line_MHz": 14.3}, "Cl7": {"Vzz_1e21_V_per_m2": 14.2, "asymmetry": 0.58, "Vzz_axis": "towards a neighbouring Mo", "isotope": "35Cl", "quadrupole_coupling_size_MHz": 28.1, "highest_NQR_line_MHz": 14.8}, "Cl8": {"Vzz_1e21_V_per_m2": 14.4, "asymmetry": 0.3, "Vzz_axis": "towards a neighbouring Mo", "isotope": "35Cl", "quadrupole_coupling_size_MHz": 28.4, "highest_NQR_line_MHz": 14.4}}}, "structure": {"cell": {"a": 6.546, "b": 9.015, "c": 22.897, "beta": 92.59}, "sites": [["K", "4e", 0.1747, 0.2147, 0.034], ["K", "4e", 0.2469, 0.0098, 0.2643], ["Mo", "4e", 0.222, 0.6079, 0.1193], ["Mo", "4e", 0.286, 0.0197, 0.863], ["O", "4e", -0.0012, 0.5349, 0.135], ["O", "4e", 0.5071, 0.543, 0.3407], ["Cl", "4e", 0.0486, 0.672, 0.339], ["Cl", "4e", 0.1158, 0.6422, 0.5953], ["Cl", "4e", 0.1615, 0.1477, 0.7788], ["Cl", "4e", 0.2387, 0.5665, 0.0179], ["Cl", "4e", 0.2849, 0.5744, 0.4596], ["Cl", "4e", 0.3431, 0.6939, 0.2122], ["Cl", "4e", 0.3776, 0.2535, 0.9072], ["Cl", "4e", 0.4406, 0.1008, 0.6328]], "relaxed_in": "r²SCAN+U+rVV10 (U = 2.7 eV on Mo)", "starting_structure": "a calculated one from the Materials Project"}, "ground_state": {"method": "r²SCAN+U+rVV10", "program": "dft", "energy_above_hull_meV_per_atom": 0, "magnetic_order": "antiferromagnetic", "kind_of_order_is_decided_in_this_method": false}, "notes_on_the_results": {"notes": ["By Löwdin's projections, Cl1's p orbital along the axis of Vzz holds 1.65 electrons, and the two across it 1.91 each on average; Cl4's p orbital along the axis of Vzz holds 1.65 electrons, and the two across it 1.90 each on average; Cl6's p orbital along the axis of Vzz holds 1.66 electrons, and the two across it 1.91 each on average. These counts move charge from anions to cations, so they compare only between sites with like neighbours, and to about 0.03 electron. In our tests such counts followed large changes of a gradient, but not always those of about 10%.", "The remaining notes are on the crystal's structure and ground state.", "The magnetic order is undecided, since the lowest states are too close to rank with confidence.", "The gap depends on the order: in r²SCAN+U+rVV10 and on the same k-points, another state, with a net moment of 0.5 μB per formula unit, has a gap that is 0.08 eV narrower.", "The electrons with a U may settle in several states, and this is the lowest that a search found in this cell.", "The gap in r²SCAN+U+rVV10 may be too narrow, but a U on Mo or W can also open a gap in a crystal that is really a metal."]}, "run_times": {"this_property": ["r²SCAN+U+rVV10 single point with electric field gradients (56 atoms, 36 k-points, spin-polarised): 8.8 min on 16 vCPUs (AMD EPYC).", "r²SCAN+U+rVV10 single point (56 atoms, 36 k-points, spin-polarised): 8.2 min on 16 vCPUs (AMD EPYC).", "Together these used 4.5 vCPU-hours."]}}